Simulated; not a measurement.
{"formula": "MgV2O2(BO3)", "space_group": "Pbam", "property": "refractive index and optical absorption", "method": {"name": "r²SCAN+U by independent particles, moved to HSE06's gap, without excitons, local fields, phonons or spin–orbit coupling", "program": "dft", "known_error": "We have no test on magnets, and in our tests on 54 other crystals with direct gaps over 1.2 eV, it missed the refractive index measured below the gap by 3% on average."}, "notes": ["HSE06 can hold up moments and open a false gap in a compound that is really a metal, as many with one d electron or a mixed valence are.", "The onsets share the error of HSE06's gap. In our tests on seven magnetic oxides of Ti or V, HSE06's gap was 0.9 to 2.2 eV wider than the measured one.", "The remaining notes are on the crystal's structure and ground state.", "In our tests on oxides, the gap in r²SCAN with a U missed measured ones by 0.5 eV on average, and was about as often too wide as too narrow.", "r²SCAN+U can choose the wrong magnetic order, or give one to a crystal that really has none."], "caution": "Some of these results are doubtful; see the notes after them.", "structure": {"cell": {"a": 9.303, "b": 12.415, "c": 3.015}, "sites": [["Mg", "4g", 0.0019, 0.2785, 0], ["V", "2a", 0, 0, 0], ["V", "2d", 0, 0.5, 0.5], ["V", "4h", 0.2434, 0.1128, 0.5], ["B", "4h", 0.2269, 0.858, 0.5], ["O", "4g", 0.1116, 0.1436, 0], ["O", "4g", 0.1128, 0.5783, 0], ["O", "4h", 0.1249, 0.3554, 0.5], ["O", "4h", 0.1487, 0.7634, 0.5], ["O", "4h", 0.1547, 0.9556, 0.5]], "relaxed_in": "r²SCAN+U (U = 1 eV on V)", "starting_structure": "a guess, made by putting other elements into another crystal's structure, and relaxing or resizing it with learned potentials"}, "values": {"refractive_index_at_long_wavelengths": 2.33, "electronic_permittivity": 5.44, "refractive_index_at_589_nm": 3.03, "refractive_index_at_589_nm_by_polarisation": {"along a": 3.56, "along b": 3.3, "along c": 1.97}, "birefringence_at_long_wavelengths": 0.703, "birefringence_at_589_nm": 1.59, "abbe_number": null, "onset_of_direct_absorption_at_1_per_μm_eV": 1.3, "onset_above_band_gap_eV": 0.05, "onset_of_direct_absorption_at_10_per_μm_eV": 1.31, "direct_absorption_at_589_nm_per_μm": 9.0, "efficiency_of_an_ideal_solar_cell_0.5_μm_thick_by_direct_absorption_percent": 27.1}, "ground_state": {"method": "r²SCAN+U", "program": "dft", "energy_above_hull_meV_per_atom": 0, "magnetic_order": "antiferromagnetic"}, "notes_on_the_results": {"notes": ["Every transition is moved up by 0.93 eV, which makes the least direct gap 1.30 eV, as in HSE06. The band gap in HSE06 is 1.25 eV, and without phonons nothing is absorbed between the two.", "The transition across r²SCAN+U's least direct gap is weak: its Kane energy 2|p|²/m is 0.04 eV, as a mean over polarisations (0.13 along a, 0.00 along b and 0.00 along c). Several states lie at each end, and the Kane energy is summed over those at one end. No transition at that point up to 3.0 eV higher has a mean Kane energy of 1 eV. But absorption is strong just above that gap, so the transition across the least direct gap doesn't describe the edge.", "Some polarisation reaches 1 per μm at 1.30 eV, and at 2.04 eV all of them do, a spread of 0.74 eV. By axis, it is first reached at 1.30 eV along a, 2.04 eV along b and 1.33 eV along c. In between, the strongest absorption falls back to 0.15 per μm, at 1.96 eV.", "Up to 8 eV, the mean ε₂, smoothed by 0.1 eV, has 5 peaks, of which the lowest in energy and the most prominent are 6.1 at 1.4 eV, 5.1 at 2.2 eV, 1.2 at 3.4 eV and 1.4 at 5.7 eV.", "Light of 589 nm lies above the direct gap, so the index there is the real part of a complex one, which we haven't tested and which can change fast with the wavelength. The mean index doesn't rise from 656 nm to 486, where it is 1.74 and 1.05, so it has no Abbe number.", "Sunlight (AM1.5G) offers 37.5 mA/cm² above the band gap of 1.25 eV, of which a film 500 nm thick on a mirror, with no reflection at its front, absorbs 30.9. With only the radiative loss of a perfect absorber with that gap, a film's efficiency would be 27.1%. That is as uncertain as the absorption near the edge.", "The shift exceeds the gap that it corrects, so the strength of the absorption near the edge is uncertain. Where that absorption is strong, the index is uncertain too, even at long wavelengths. In a magnet one shift for all transitions is crude, and those within an ion's own shell, which colour many such crystals, are missing. Its magnetic order, with its orbitals, has less symmetry than the given structure, and so adds to any difference between polarisations. Domains, or warmth, would average that part out.", "The remaining notes are on the crystal's structure and ground state.", "In its magnetic order, a distortion shifts atoms by up to 0.09 Å, which is averaged out in the structure that is given."]}, "run_times": {"this_property": ["HSE06 single point with band energies (72 atoms, 8 k-points, bands at 4 k-points, spin-polarised): 1.9 min on 32 vCPUs (AMD EPYC).", "r²SCAN+U single point with independent-particle optics (72 atoms, 60 k-points, 30-point k-mesh for the optics, 527 bands, k·p interpolation between the k-points, spin-polarised): 4.4 min on 16 vCPUs (AMD EPYC).", "r²SCAN+U single point with independent-particle optics (72 atoms, 60 k-points, 1 k-point for the optics, 159 empty bands, spin-polarised): 12 min on 16 vCPUs (AMD EPYC).", "Together these used 5.3 vCPU-hours."]}}